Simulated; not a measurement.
{"formula": "Zr2Cu3Ga4", "space_group": "Cmce", "property": "relaxed structure and formation energy", "method": {"name": "r²SCAN", "program": "dft", "known_error": "On alloys and other crystals with few anions or none in our tests, it missed measured formation enthalpies by 0.05 eV per atom and volumes by 1.5% on average. Its competing phases and elements may have used any of our builds. Put on one zero, their energies agreed within 0.13 meV per atom in nine of ten, but about one magnetic run in fifty ended in another state."}, "notes": ["A learned potential took the relaxation's first steps, and DFT finished it. No distortion of lower symmetry was looked for, except any that an order of spins or orbitals brings, so the crystal may be unstable against one.", "The hull is built from a list of measured and predicted phases of these elements, in the same method. Most of those were relaxed by a learned potential and then loosely by DFT, which in a few left the potential's cell as it was.", "In our tests the cohesive energies of 22 transition metals missed by 0.4 eV per atom on average, and a compound carries its elements' errors in proportion.", "The states at the Fermi level are averaged over about 0.1 eV.", "A label such as Cu1 counts that element's sites, in the structure's order.", "The formation energy is relative to ω-Zr (lower in r²SCAN than its usual form), fcc Cu and α-Ga.", "Our list of phases has no other structure of this formula, so none was compared."], "structure": {"cell": {"a": 5.372, "b": 14.33, "c": 7.201}, "sites": [["Zr", "8f", 0, 0.1026, 0.3985], ["Cu", "4a", 0, 0, 0], ["Cu", "8e", 0.25, 0.2655, 0.25], ["Ga", "8e", 0.25, 0.4371, 0.25], ["Ga", "8f", 0, 0.1767, 0.0194]], "relaxed_in": "r²SCAN", "before_relaxation": {"source": "a calculated one from the Alexandria database", "space_group": "Cmce", "cell": {"a": 5.413, "b": 14.494, "c": 7.273}, "sites": [["Zr", "8f", 0, 0.1023, 0.3979], ["Cu", "4a", 0, 0, 0], ["Cu", "8e", 0.25, 0.2659, 0.25], ["Ga", "8e", 0.25, 0.4376, 0.25], ["Ga", "8f", 0, 0.1767, 0.0215]]}}, "values": {"formation_energy_eV_per_atom": -0.437, "energy_above_hull_meV_per_atom": 7, "cohesive_energy_eV_per_atom": 4.26, "band_gap_eV": 0.0, "states_at_fermi_level_per_eV_per_atom": 0.32, "unenhanced_sommerfeld_coefficient_mJ_per_K2_per_mol_of_atoms": 0.75, "density_g_per_cm3": 7.81, "volume_Å3_per_atom": 15.4, "magnetic_order": "none", "dimensions_of_bonding": 3, "is_polar": false, "nearest_neighbours_Å": {"Cu–Ga": 2.42, "Zr–Cu": 2.9}, "neighbours": {"Zr": "7 Cu at 2.90 to 3.43 Å, 8 Ga at 2.92 to 3.28 Å and 3 Zr (1 at 3.28 and 2 at 3.43 Å)", "Cu1": "6 Ga (4 at 2.42 and 2 at 2.54 Å) and 6 Zr (4 at 3.15 and 2 at 3.22 Å) [icosahedron]", "Cu2": "5 Ga (1 at 2.46, 2 at 2.49 and 2 at 2.50 Å), 2 Cu at 2.69 Å and 4 Zr (2 at 2.90 and 2 at 3.43 Å)", "Ga1": "3 Cu (2 at 2.42 and 1 at 2.46 Å), 4 Ga (2 at 2.69 and 2 at 2.87 Å) and 4 Zr (2 at 2.92 and 2 at 2.93 Å)", "Ga2": "5 Cu (2 at 2.49, 2 at 2.50 and 1 at 2.54 Å), 2 Ga at 2.87 Å and 4 Zr (1 at 2.93, 2 at 2.95 and 1 at 3.28 Å)"}, "lowest_mixture_of_other_formulas": [{"formula": "ZrCu6Ga6", "space_group": "Immm", "share_of_atoms": 0.361, "formation_energy_eV_per_atom": -0.271, "structure_is_from": "Alexandria"}, {"formula": "Zr2CuGa3", "space_group": "Cm", "share_of_atoms": 0.333, "formation_energy_eV_per_atom": -0.595, "structure_is_from": "the Materials Project"}, {"formula": "Zr3Cu4Ga4", "space_group": "Immm", "share_of_atoms": 0.306, "formation_energy_eV_per_atom": -0.483, "structure_is_from": "Alexandria"}], "energy_above_that_mixture_meV_per_atom": 7}, "notes_on_the_results": {"notes": ["The relaxed crystal is itself among the listed phases, one from Alexandria.", "No lower state came from starting with parallel or opposed spins."]}, "run_times": {"relaxation_and_ground_state": ["The learned potential PET-MAD, first guess at the structure, which DFT may not use (18 atoms): 14 s on 4 vCPUs (AMD EPYC).", "r²SCAN single point, 2 runs (18 atoms): 17 s (120 k-points, light settings) and 32 s (48 k-points, spin-polarised) on 4 vCPUs (Intel Xeon).", "r²SCAN single point, 9 runs: from 8 s (18 atoms, 120 k-points, spin-polarised, light settings) to 24 s (36 atoms, 60 k-points, spin-polarised, light settings) on 16 vCPUs (AMD EPYC), summing to 2.2 min.", "r²SCAN relaxation, 2 runs (18 atoms): 22 s (160 k-points, 5 steps) and 23 s (320 k-points, 4 steps) on 16 vCPUs (AMD EPYC).", "r²SCAN single point with band energies (18 atoms, 160 k-points, bands at 152 k-points): 23 s on 16 vCPUs (AMD EPYC).", "Together these used 58 vCPU-minutes."]}}